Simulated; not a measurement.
{"formula": "MnMoO4", "space_group": "C2/m", "property": "relaxed structure and ground state", "method": {"name": "BEEF-vdW", "program": "VASP 6.6.1", "in_general": "The crystal is relaxed with density functional theory in VASP, a plane-wave PAW code, using BEEF-vdW, a nonlocal van der Waals functional that was trained on molecules, solids and surfaces, with spin. DFT starts from a learned potential's guess (PET-MAD or PET-OMat) where that lies near the starting structure, and from the starting structure too where the guess goes far. A few collinear magnetic orders are tried wherever a moment survives, and the relaxation keeps the starting symmetry unless such an order lowers it. All this is at 0 K, for perfectly ordered crystals, without zero-point energy, spin–orbit coupling or a Hubbard U. VASP gives the energies, forces and stresses, and our own optimiser moves the atoms and the cell, with the stress corrected for the finite cutoff."}, "structure": {"cell": {"a": 10.636, "b": 9.689, "c": 7.229, "beta": 105.71}, "sites": [["Mn", "4g", 0, 0.1856, 0], ["Mn", "4i", 0.2066, 0, 0.3648], ["Mo", "4h", 0, 0.2524, 0.5], ["Mo", "4i", 0.2715, 0, 0.9063], ["O", "4i", 0.1433, 0, 0.0369], ["O", "4i", 0.2043, 0, 0.654], ["O", "8j", 0.0423, 0.1544, 0.3104], ["O", "8j", 0.1353, 0.349, 0.0299], ["O", "8j", 0.1372, 0.3547, 0.6051]], "relaxed_in": "BEEF-vdW", "starting_structure": "a measured one from the Crystallography Open Database", "before_relaxation": {"space_group": "C2/m", "cell": {"a": 10.469, "b": 9.516, "c": 7.143, "beta": 106.28}, "sites": [["Mn", "4g", 0, 0.183, 0], ["Mn", "4i", 0.2047, 0, 0.3613], ["Mo", "4h", 0, 0.2516, 0.5], ["Mo", "4i", 0.2707, 0, 0.905], ["O", "4i", 0.1413, 0, 0.0365], ["O", "4i", 0.2029, 0, 0.6534], ["O", "8j", 0.0416, 0.1545, 0.3096], ["O", "8j", 0.1355, 0.3496, 0.0302], ["O", "8j", 0.1369, 0.3548, 0.6083]]}}, "values": {"volume_Å3_per_atom": 14.94, "density_g_per_cm3": 3.98, "formation_energy_eV_per_atom": -1.941, "band_gap_eV": 1.95, "least_direct_gap_eV": 2.01, "magnetic_order": "antiferromagnetic", "net_spin_moment_μB_per_formula_unit": 0.0, "largest_atomic_spin_moment_μB": 4.1}, "measured": ["Measured at an unlisted temperature: a = 10.469 Å, b = 9.516 Å, c = 7.143 Å and β = 106.28° (Abrahams and Reddy, Journal of Chemical Physics 43, 2533, 1965; COD 1527061). The relaxed volume is 5.0% larger. In the measured cell, the relaxed fractional coordinates put every atom within 0.03 Å of its measured place."], "notes_on_the_results": {"notes": ["Relaxed MnMoO₄: space group C2/m, 24 atoms in the primitive cell, 14.94 Å³ per atom, 3.98 g/cm³", "Neighbours: Mn1 and Mn2 have 6 O at 2.10 to 2.33 Å [MnO₆ octahedron, uneven bonds, angles 79 to 99°]. Mo1 and Mo2 have 4 O at 1.76 to 1.86 Å [MoO₄ tetrahedron, angles 106 to 117°]. O1 has 1 Mo at 1.86 Å and 3 Mn (1 at 2.28 and 2 at 2.33 Å). O2, O4 and O5 have 1 Mo at 1.76 to 1.77 Å and 1 Mn at 2.10 to 2.14 Å (Mo–O–Mn 157 to 166°). O3 has 1 Mo at 1.82 Å and 2 Mn at 2.19 and 2.25 Å. The shortest Mn–Mn distance is 3.45 Å and Mn–Mo 3.56 Å.", "Formation energy: −1.941 eV per atom, from α-Mn (space group I-43m, taken as ferrimagnetic, unlike the real metal), bcc Mo (space group Im-3m) and O₂ molecules.", "Magnetism: antiferromagnetic, with no net moment. Spins are opposed in half of the Mn1–Mn2 pairs at 3.45 Å and in all of the Mn1–Mn1 pairs at 3.60 Å. The spins form alternating (110) layers, 2.8 to 4.3 Å apart. The moments within atomic spheres, whose radii are about 0.4 of each atom's shortest bond and so grow with it, are Mn1 ±4.10, Mn2 ±4.08 μB.", "No state is clearly lower than this one, of those found from 14 collinear starts. On the structure relaxed from parallel spins, rougher runs with fewer k-points give the states these energies in meV per Mn, by the share of pairs that are opposed: half of Mn1–Mn2 at 3.45 Å, half of Mn2–Mn2 at 5.21 Å and all at 5.27 Å, −11.9; half of Mn1–Mn2 at 3.45 Å, all of Mn2–Mn2 at 5.21 Å and none at 5.27 Å, −11.3; all of Mn1–Mn2 at 3.45 Å, half of Mn2–Mn2 at 5.21 Å and none at 5.27 Å, −11.1; this order (half of Mn1–Mn2 at 3.45 Å, all of Mn2–Mn2 at 5.21 Å and all at 5.27 Å), −10.6; parallel, 0. With the full k-points, and relaxed only where that promised a gain, this state lies 10.6 meV per Mn below parallel spins. Relaxing this order promised next to no gain, so its structure is the one to which the parallel start relaxed. The list leaves out further states, from −10.5 up.", "Band gap (BEEF-vdW): 1.95 eV, indirect, from the zone-boundary point k = (0, 0, 0.5) to Γ. The least direct gap is 2.01 eV, at a point near k = (0.19, 0.06, 0.23). Here k is in the reciprocal axes of the conventional cell."]}, "run_times": {"this_calculation": ["The learned potential PET-OMat, first guess at the structure, which DFT may not use (24 atoms): 8 s on 4 vCPUs (AMD EPYC).", "VASP, BEEF-vdW single point, 23 runs (spin-polarised): from 82 s (24 atoms, 12 k-points, light settings) to 47 min (48 atoms, 32 k-points) on 32 vCPUs, summing to 2.9 h.", "The learned potential PET-OMat, finite-difference Hessian to precondition DFT's relaxation (24 atoms): 19 s on 4 vCPUs (AMD EPYC).", "VASP, BEEF-vdW relaxation (24 atoms, 18 k-points, spin-polarised, 4 steps): 7.8 min on 32 vCPUs (Intel Xeon).", "VASP, BEEF-vdW single point with band energies (24 atoms, 64 k-points, bands at 128 k-points, spin-polarised): 33 min on 32 vCPUs (AMD EPYC).", "Together these used 114 vCPU-hours."]}}